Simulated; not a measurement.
{"formula": "HfNb2AlC2", "space_group": "P6_3/mmc", "property": "orbital make-up of the electronic states", "method": {"name": "r²SCAN, with Löwdin's projections of the states", "program": "our DFT code", "known_error": "In our tests on 61 crystals, our DFT code and VASP agreed within 0.05 eV on a centre and 1 point on a share nine times in ten, but another choice of orbitals often changes a share by 10 to 60% of itself, and typically moves a centre by 0.1 eV, or by 0.3 for an early metal's d and 0.7 for a metal's p."}, "notes": ["Our DFT code projects the states on free atoms' orbitals, made orthogonal by Löwdin's method, and our own script averages over energy, so counts and shares are approximate.", "A shell's centre is the mean energy of the middle 80% of its filled states, over all its element's atoms, and its marks are the means around their 10% and 90% points. Its count includes its share of the bonds, so a formally empty shell has one too.", "Energies are from the Fermi level, and states are counted down to −17 eV. A shell may have gaps between its marks, so its centre is a mean and needn't be a level. Weight in a distant band can pull a mark far out, and the centre too.", "Densities of states are of both spins, and are converged to about 5%, except beside narrow peaks and in dips. Those at the Fermi level are averaged over about 0.1 eV, so beside a steep edge they take in its tail.", "The rest of the states lies in shells that aren't named, such as most elements' outer s, or in no orbital, as between the atoms. Most metals' empty p shells aren't projected on, so their neighbours' counts and shares take in part of that weight.", "These states are calculated without spin–orbit coupling, which would split Hf 5d."], "values": {"filled_shells": {"Hf 5d": {"electrons_per_atom": 2.9, "centre_eV": null, "lower_mark_eV": null, "upper_mark_eV": -1.3}, "Nb 4d": {"electrons_per_atom": 4.1, "centre_eV": -3.01, "lower_mark_eV": -7.3, "upper_mark_eV": -0.7}, "Al 3p": {"electrons_per_atom": 2.1, "centre_eV": -2.79, "lower_mark_eV": -6.4, "upper_mark_eV": -1.3}, "C 2p": {"electrons_per_atom": 3.2, "centre_eV": -4.03, "lower_mark_eV": -5.8, "upper_mark_eV": -2.5}}, "states_at_the_fermi_level_per_eV_per_atom": 0.25, "mean_states_per_eV_per_atom_in_ranges_from_the_fermi_level": {"−1.5 to 0 eV": 0.33, "−0.3 to 0 eV": 0.27, "0 to 0.3 eV": 0.29, "0 to 1.5 eV": 0.41}, "shares_at_the_fermi_level_percent": {"Nb 4d": 67, "C 2p": 15, "Hf 5d": 11, "Al 3p": 4, "the rest": 3}, "states_at_the_fermi_level_per_eV_per_atom_of_its_element": {"Hf 5d": 0.16, "Nb 4d": 0.51, "Al 3p": 0.066, "C 2p": 0.11}}, "structure": {"cell": {"a": 3.164, "c": 19.221}, "sites": [["Hf", "2a", 0, 0, 0], ["Nb", "4f", "1/3", "2/3", 0.135], ["Al", "2b", 0, 0, 0.25], ["C", "4f", "1/3", "2/3", 0.5727]], "relaxed_in": "r²SCAN", "starting_structure": "a calculated one, made by putting other elements into a structure from the Materials Project or the Crystallography Open Database and relaxing it with the learned potential PET-OMat"}, "ground_state": {"method": "r²SCAN", "program": "our DFT code", "energy_above_hull_meV_per_atom": 0, "magnetic_order": "none"}, "notes_on_the_results": {"notes": ["Part of Hf 5d lies far down, among the s bands, which pull its lower mark down to −11.0 eV, and can pull its centre too, which comes out at −4.31 eV, so neither is given as a value.", "Within 1.5 eV of the Fermi level the density of states, per eV and atom and averaged over about 0.1 eV, is highest (0.69) at the upper end of that range. Within 1.5 eV of the Fermi level it is lowest (0.20) at +0.60 eV."]}, "run_times": {"this_property": ["Our DFT code, r²SCAN single point with density of states (12 atoms, 507 k-points, 2,304-point k-mesh for the density of states): 14 s on 16 vCPUs (AMD EPYC)."]}}